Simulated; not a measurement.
{"formula": "NaCaAlF6·H2O", "space_group": "P2_1/c", "property": "band gap", "method": {"name": "HSE06, without phonons or spin–orbit coupling, but for the values that name the coupling", "program": "dft"}, "structure": {"cell": {"a": 5.546, "b": 5.515, "c": 16.065, "beta": 96.2}, "sites": [["Na", "4e", 0.247, 0.134, 0.2522], ["Ca", "4e", 0.3112, 0.6711, 0.4013], ["Al", "4e", 0.2171, 0.6755, 0.1394], ["O", "4e", 0.2989, 0.1577, 0.0075], ["H", "4e", 0.1926, 0.102, 0.0482], ["H", "4e", 0.2419, 0.1804, 0.4917], ["F", "4e", 0.0524, 0.5344, 0.6256], ["F", "4e", 0.064, 0.0092, 0.3733], ["F", "4e", 0.1825, 0.6984, 0.2504], ["F", "4e", 0.2406, 0.66, 0.0291], ["F", "4e", 0.4034, 0.0909, 0.6595], ["F", "4e", 0.4901, 0.6388, 0.6573]], "relaxed_in": "r²SCAN", "starting_structure": "a measured one from the Crystallography Open Database"}, "values": {"band_gap_eV": 9.09, "gap_type": "direct", "valence_top_at": "Γ", "conduction_bottom_at": "Γ", "least_direct_gap_eV": 9.09, "band_gap_with_spin_orbit_eV": 9.09}, "ground_state": {"method": "r²SCAN", "program": "dft", "energy_above_hull_meV_per_atom": 0, "band_gap_eV": 7.77, "magnetic_order": "none"}, "notes_on_the_results": {"notes": ["Spin–orbit coupling doesn't change the gap in r²SCAN on this structure, and so is taken not to change HSE06's."], "on_the_method": {"known_error": "In our tests on 19 crystals other than halides to which it gave over 6 eV, HSE06 missed the measured gap, mostly an edge of absorption, by 0.65 eV on average, and was usually too narrow."}}, "run_times": {"this_property": ["HSE06 single point with band energies (48 atoms, 12 k-points, bands at 7 k-points): 37 s on 16 vCPUs (AMD EPYC).", "r²SCAN+SOC single point with band energies (48 atoms, 24 k-points, with a search for the band edges over many further k-points): 34 s on 16 vCPUs (AMD EPYC).", "Together these used 19 vCPU-minutes.", "Of these, the runs added for a study of the band edges with spin–orbit coupling (methods run: r²SCAN+SOC) used 9.1 vCPU-minutes.", "A calculation may also rest on runs that weren't added for it."]}}